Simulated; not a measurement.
{"formula": "CuPO4", "space_group": "C2/c", "property": "refractive index and optical absorption", "method": {"name": "r²SCAN by independent particles, moved to HSE06's gap, without excitons, local fields, phonons or spin–orbit coupling", "program": "dft"}, "notes": ["The onsets share the error of HSE06's gap. In our one test on a compound with trivalent Cu, Ag or Au, the mixed-valent AgO, HSE06's gap was a few tenths of an eV narrower than the measured one, though it often overstates other metals' gaps between d levels.", "Coordinates of k are in the reciprocal axes of the conventional cell.", "The remaining notes are on the crystal's structure and ground state.", "In our tests on oxides and fluorides of Cu or Ag that is beyond divalent, the gap in r²SCAN was typically 45 to 65% narrower than HSE06's, which may itself be too wide."], "caution": "Some of these results are doubtful; see the notes after them.", "structure": {"cell": {"a": 7.458, "b": 5.687, "c": 7.092, "beta": 98.12}, "sites": [["Cu", "4c", 0.25, 0.25, 0], ["P", "4e", 0, 0.0793, 0.25], ["O", "8f", 0.0271, 0.2327, 0.0764], ["O", "8f", 0.1772, 0.0626, 0.7942]], "relaxed_in": "r²SCAN", "starting_structure": "a calculated one from the Alexandria database"}, "values": {"refractive_index_at_long_wavelengths": 2.18, "electronic_permittivity": 4.75, "refractive_index_at_589_nm": 2.48, "refractive_index_at_589_nm_by_polarisation": {"along b": 2.38, "at 45° from a": 2.42, "at 37° from c": 2.64}, "birefringence_at_long_wavelengths": 0.264, "birefringence_at_589_nm": 0.264, "abbe_number": null, "onset_of_direct_absorption_at_1_per_μm_eV": 2.49, "onset_above_band_gap_eV": 0.25, "onset_of_direct_absorption_at_10_per_μm_eV": 2.81, "direct_absorption_at_589_nm_per_μm": 0, "efficiency_of_an_ideal_solar_cell_0.5_μm_thick_by_direct_absorption_percent": 13.1}, "ground_state": {"method": "r²SCAN", "program": "dft", "energy_above_hull_meV_per_atom": 73, "magnetic_order": "none"}, "notes_on_the_results": {"notes": ["The shift to HSE06's gap, of 1.29 eV, is probably set by d or f levels. It would then be false for the other transitions, and this spectrum far from the real one.", "Every transition is moved up by 1.29 eV, which makes the least direct gap 2.24 eV, as in HSE06. That is also its band gap.", "The transition across r²SCAN's least direct gap, at the zone-boundary point k = (1, 0, 0), is forbidden or nearly so: its Kane energy 2|p|²/m is under 0.01 eV. No transition at that point up to 3.0 eV higher has a mean Kane energy of 1 eV.", "Some polarisation reaches 1 per μm at 2.35 eV, and at 2.59 eV all of them do, a spread of 0.24 eV. The first polarisation lies along b and the last nearly perpendicular to the ab plane, 90° apart.", "Up to 9 eV, the mean ε₂, smoothed by 0.1 eV, has peaks of 12 at 3.5 eV, 0.78 at 7.2 eV and 0.86 at 8.0 eV.", "The mean index rises by 0.4536 from 656 to 486 nm, for an Abbe number of 3.3, which doesn't count, since the crystal absorbs at or near those wavelengths.", "Sunlight (AM1.5G) offers 9.9 mA/cm² above the band gap of 2.24 eV, of which a film 500 nm thick on a mirror, with no reflection at its front, absorbs 7.3. With only the radiative loss of a perfect absorber with that gap, a film's efficiency would be 13.1%. That is as uncertain as the absorption near the edge.", "The shift exceeds the gap that it corrects, so the strength of the absorption near the edge is uncertain. Local fields, which are strong in a molecule or a molecular ion, would lower the index most along its bonds, and can halve the birefringence.", "If this gap lies between the filled and the empty d levels of Cu, HSE06 may overstate it, since in pyrite it sets such levels over 1 eV farther apart than GW does (Zhang and Jiang, 2021, Front. Chem. 9, 747972). The onsets would then be too high, and the index too low.", "In hindsight, the test on AgO probably shows no error of HSE06's."], "on_the_method": {"known_error": "In our test on pyrite, in which so large a shift was set by d levels, this method put the edge of absorption over 1 eV too high."}}, "run_times": {"this_property": ["HSE06 single point with band energies (12 atoms, 108 k-points, bands at 4 k-points): 27 s on 16 vCPUs (Intel Xeon).", "r²SCAN single point with independent-particle optics (12 atoms, 240 k-points, 120-point k-mesh for the optics, 82 bands, k·p interpolation between the k-points): 24 s on 4 vCPUs (AMD EPYC).", "r²SCAN single point with independent-particle optics (12 atoms, 240 k-points, 1 k-point for the optics, 16 empty bands): 13 s on 4 vCPUs (AMD EPYC).", "Together these used 9.7 vCPU-minutes."]}}